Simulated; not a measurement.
{"material": "amorphous Hf₇₃Al₂₇ oxide", "family": "amorphous high-κ oxides", "design": {"base": "Hf", "second": "Al", "second_percent": 27, "third": null, "third_percent": 0, "fourth": null, "fourth_percent": 0, "nitrogen": 0}, "nominal_atomic_percent": {"Al": 9.42, "Hf": 25.48, "O": 65.1}, "method": "One cell of this glass, which learned potentials quenched from the melt and DFT then relaxed. One cell's values scatter about the glass's. Springs kept the hot anions from pairing. So fast a quench leaves more disorder than a real glass has, and the composition may really crystallise or unmix. VASP then calculated the cells in r²SCAN+rVV10 at one k-point, without spin. A cell counts as relaxed if no force is over 0.15 eV/Å. A learned potential proposes how the ions follow a strain or a field, and directions in which it slides are pinned. That can leave one cell's modulus a fifth too high. The moduli are Voigt's averages, an upper bound. Neighbours are counted within 1.32 times the cation's usual distance to its three nearest anions, and their means are over the cations. The mean bond length averages each kind of bond's median. The formation energy is from the elements' crystals and molecules, whose runs had their own cutoff and k-meshes, with no correction. The electrons' responses are plain r²SCAN's. The spectrum is of independent electrons on a finer mesh, with the empty bands raised by HSE06's shift. Tauc's line is fitted where α is 30,000 to 200,000 per cm, and no gap is given where it ends well below the cells' lowest transitions. The index is at 633 nm, from ε∞ in a finite field, with that spectrum's dispersion.", "check_against_measurements": {"summary": "Against measurements on dense films and bulk glasses of oxides and oxynitrides, this method's mean error, and its root-mean-square error in a change, were: density 1% low and 5% (45 cases); Young's modulus 18% low and 21% (29 cases); index 1% high and 3% (34 cases); dielectric constant κ 3% low and 37% (76 cases); Tauc gap 13% low and 23% (31 cases, and 1 with no value). Over amorphous materials of all sorts, they were 1% high and 2% for 50 bond lengths, and 1% high and 13% for 53 coordination numbers. No formation energy or thermal conductivity was compared.", "properties": {"density": {"bar": "met", "least_change_taken_as_resolved": "12%"}, "Young's modulus": {"bar": "missed, with an error in a change of 21% (23% among films), against a bar of 11% and 64% for predicting no change", "least_change_taken_as_resolved": "26%"}, "refractive index": {"bar": "missed, with an error in a change of 4.1% among films, against a bar of 3.5% and 19% for predicting no change", "least_change_taken_as_resolved": "7%"}, "dielectric constant κ": {"bar": "missed, with an error in a change of 37% (45% among films), against a bar of 15% and 90% for predicting no change", "least_change_taken_as_resolved": "57%"}, "Tauc gap": {"bar": "missed, with an error in a change of 23%, against a bar of 9% and 39% for predicting no change", "least_change_taken_as_resolved": "26%"}, "mean bond length": {"bar": "missed, with an error in a change of 2.7% among films, against a bar of 2% and 22% for predicting no change", "least_change_taken_as_resolved": "4%"}, "mean coordination number": {"bar": "missed, with an error in a change of 13% (15% among films), against a bar of 10% and 69% for predicting no change", "least_change_taken_as_resolved": "17%"}}}, "atoms_in_the_cell": {"Al": 10, "Hf": 26, "O": 67}, "density_g_per_cm3": 8.21, "youngs_modulus_gpa": 139.558, "mean_coordination": 5.972, "mean_bond_length_angstrom": 2.045, "formation_energy_ev_per_atom": -3.587, "static_dielectric_constant": 17.192, "refractive_index": 2.016, "tauc_gap_ev": 5.592, "bulk_modulus_gpa": 113.108, "shear_modulus_gpa": 53.91, "electronic_dielectric_constant": 3.956, "hse06_gap_between_levels_at_gamma_ev": 5.22, "failures": [], "structure_from_the_learned_potential": {"cubic_cell_side_angstrom": 10.676, "positions_angstrom": {"Al": [[6.09, 9.998, 3.763], [7.953, 1.309, 4.527], [0.876, 4.346, 7.483], [0.926, 6.719, 5.167], [7.555, 10.49, 9.807], [4.412, 1.458, 4.426], [4.81, 5.264, 6.893], [10.206, 6.266, 9.321], [6.427, 7.755, 5.747], [8.975, 0.675, 1.967]], "Hf": [[5.219, 3.556, 9.356], [1.186, 1.155, 10.11], [1.09, 2.939, 1.98], [6.403, 6.979, 2.342], [4.115, 4.757, 1.68], [3.911, 7.116, 4.619], [8.887, 2.752, 10.275], [3.026, 1.348, 7.031], [6.554, 2.623, 2.078], [6.733, 7.257, 9.36], [3.012, 9.92, 2.03], [1.495, 8.947, 7.203], [9.673, 3.456, 5.233], [5.984, 10.523, 7.222], [0.82, 0.589, 4.455], [4.023, 9.466, 9.711], [9.132, 8.408, 3.63], [3.036, 6.273, 9.506], [9.757, 1.144, 7.529], [1.476, 6.994, 2.218], [10.189, 8.891, 0.102], [9.063, 5.42, 1.315], [2.324, 3.97, 4.844], [6.469, 4.431, 4.635], [7.899, 4.569, 7.647], [9.059, 8.352, 7.303]], "O": [[4.797, 7.54, 9.538], [2.389, 7.543, 5.94], [2.178, 5.944, 3.938], [4.222, 2.132, 8.518], [10.506, 8.03, 8.887], [7.039, 8.772, 2.911], [6.088, 4.033, 6.621], [0.596, 3.152, 3.988], [8.139, 3.588, 1.288], [7.219, 0.811, 2.846], [5.234, 8.785, 4.846], [10.234, 9.957, 7.102], [9.307, 9.605, 1.829], [2.058, 10.377, 5.87], [5.195, 2.879, 0.675], [9.534, 1.124, 3.671], [8.423, 2.034, 6.135], [5.458, 2.705, 3.838], [6.848, 8.549, 7.408], [5.023, 6.931, 6.521], [1.607, 0.539, 8.259], [4.488, 9.1, 1.016], [8.238, 4.951, 5.649], [4.505, 5.107, 10.477], [10.421, 2.311, 9.066], [2.703, 8.349, 3.269], [4.91, 1.147, 6.085], [0.177, 1.775, 5.995], [6.222, 6.46, 4.407], [8.611, 6.491, 8.23], [2.883, 3.64, 2.777], [4.543, 0.15, 3.262], [1.937, 2.829, 0.203], [2.48, 8.205, 8.903], [4.049, 10.082, 7.701], [7.285, 3.05, 9.028], [2.716, 10.669, 0.061], [9.83, 3.882, 7.323], [8.133, 8.81, 9.885], [10.222, 1.804, 1.086], [10.226, 10.608, 9.89], [1.692, 0.843, 2.614], [0.128, 4.724, 1.906], [2.821, 1.956, 4.912], [7.164, 6.531, 0.5], [1.265, 8.752, 1.208], [4.409, 6.561, 2.561], [0.009, 7.582, 6.42], [8.359, 6.526, 2.807], [3.747, 4.918, 8.195], [0.711, 5.024, 5.781], [9.292, 4.754, 9.942], [4.151, 4.934, 5.209], [7.868, 1.039, 0.39], [7.905, 0.374, 8.135], [10.54, 9.562, 4.353], [6.3, 5.442, 8.599], [7.944, 3.141, 3.929], [8.21, 8.027, 5.414], [10.241, 6.831, 0.428], [2.156, 3.287, 6.916], [10.667, 7.069, 3.635], [5.867, 10.306, 9.394], [7.001, 10.634, 5.217], [1.089, 5.544, 8.758], [6.07, 4.692, 2.494], [2.453, 5.975, 0.781]]}}, "structure_relaxed_by_dft": {"cubic_cell_side_angstrom": 10.656, "positions_angstrom": {"Al": [[6.076, 9.985, 3.754], [7.938, 1.303, 4.538], [0.875, 4.318, 7.487], [0.906, 6.694, 5.15], [7.552, 10.473, 9.801], [4.388, 1.461, 4.393], [4.825, 5.256, 6.91], [10.186, 6.262, 9.292], [6.406, 7.755, 5.727], [8.968, 0.672, 1.97]], "Hf": [[5.212, 3.54, 9.331], [1.197, 1.179, 10.116], [1.087, 2.965, 1.986], [6.362, 6.979, 2.318], [4.117, 4.717, 1.664], [3.899, 7.1, 4.611], [8.876, 2.758, 10.26], [3.01, 1.327, 7.004], [6.558, 2.615, 2.076], [6.721, 7.256, 9.325], [2.994, 9.889, 2.026], [1.469, 8.891, 7.194], [9.65, 3.444, 5.228], [5.975, 10.539, 7.225], [0.816, 0.593, 4.451], [4.018, 9.439, 9.696], [9.104, 8.388, 3.615], [3.041, 6.248, 9.494], [9.788, 1.126, 7.551], [1.467, 6.95, 2.209], [10.189, 8.885, 0.087], [9.026, 5.431, 1.304], [2.324, 3.963, 4.849], [6.439, 4.435, 4.618], [7.884, 4.557, 7.624], [9.022, 8.347, 7.279]], "O": [[4.784, 7.514, 9.523], [2.368, 7.506, 5.937], [2.159, 5.922, 3.937], [4.249, 2.09, 8.489], [10.509, 8.026, 8.845], [7.024, 8.762, 2.902], [6.082, 4.008, 6.608], [0.59, 3.139, 3.982], [8.155, 3.581, 1.304], [7.21, 0.801, 2.855], [5.206, 8.774, 4.821], [10.218, 9.927, 7.072], [9.295, 9.585, 1.811], [2.04, 10.344, 5.877], [5.188, 2.873, 0.675], [9.519, 1.128, 3.671], [8.428, 2.019, 6.139], [5.425, 2.714, 3.81], [6.823, 8.552, 7.391], [5.021, 6.919, 6.511], [1.569, 0.577, 8.245], [4.479, 9.043, 1.028], [8.214, 4.949, 5.63], [4.528, 5.107, 10.455], [10.431, 2.356, 9.066], [2.689, 8.32, 3.265], [4.891, 1.137, 6.045], [0.193, 1.777, 5.998], [6.195, 6.466, 4.387], [8.59, 6.492, 8.219], [2.873, 3.631, 2.789], [4.533, 0.151, 3.239], [1.967, 2.855, 0.213], [2.477, 8.185, 8.892], [4.041, 10.075, 7.697], [7.268, 3.05, 9.021], [2.712, 10.642, 0.06], [9.803, 3.884, 7.313], [8.141, 8.794, 9.845], [10.221, 1.801, 1.085], [10.202, 10.612, 9.841], [1.688, 0.842, 2.6], [0.134, 4.756, 1.908], [2.797, 1.935, 4.894], [7.155, 6.523, 0.482], [1.271, 8.72, 1.199], [4.384, 6.521, 2.565], [10.633, 7.549, 6.39], [8.317, 6.512, 2.803], [3.741, 4.887, 8.19], [0.713, 5.002, 5.781], [9.262, 4.754, 9.913], [4.152, 4.916, 5.216], [7.855, 1.047, 0.408], [7.905, 0.397, 8.14], [10.518, 9.537, 4.335], [6.271, 5.443, 8.549], [7.911, 3.123, 3.931], [8.18, 8.025, 5.396], [10.207, 6.833, 0.41], [2.161, 3.274, 6.909], [10.639, 7.056, 3.619], [5.867, 10.262, 9.395], [6.988, 10.607, 5.222], [1.084, 5.537, 8.74], [6.078, 4.689, 2.476], [2.453, 5.938, 0.775]]}}, "run_times": ["melt and quench on the learned potential PET-MAD-S 1.6, 6 runs (98 to 103 atoms): 4,710 to 4,910 s each on 4 vCPUs (AMD EPYC).", "r²SCAN+rVV10 relaxation in VASP, 6 runs (98 to 103 atoms): 224 to 498 s each on 16 vCPUs (AMD EPYC, Intel Xeon).", "r²SCAN response to a field in VASP, 4 runs (98 to 103 atoms): 670 to 1,364 s each on 16 vCPUs (AMD EPYC, Intel Xeon).", "r²SCAN+rVV10 force constants in VASP, 4 runs (98 to 103 atoms): 366 to 830 s each on 16 vCPUs (AMD EPYC).", "r²SCAN+rVV10 elastic constants in VASP, 6 runs (98 to 103 atoms): 756 to 1,774 s each on 16 vCPUs (AMD EPYC, Intel Xeon).", "HSE06 levels in VASP, 4 runs (98 to 103 atoms): 146 to 325 s each on 16 vCPUs (AMD EPYC, Intel Xeon).", "r²SCAN optical spectrum in VASP, 4 runs (98 to 103 atoms): 541 to 836 s each on 16 vCPUs (AMD EPYC, Intel Xeon)."]}